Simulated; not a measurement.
{"material": "amorphous B₄₀Mo₃₄W₁₆Ti₁₀", "nominal_atomic_percent": {"B": 40.0, "Mo": 34.0, "Ti": 10.0, "W": 16.0}, "how_its_cells_were_made": "The learned potential PET-MAD-S 1.6 cooled 6 melts of about 100 atoms (starting temperature 4200 to 4500 K) at 120 K/ps, with its pressure corrected to DFT's, to 45% of their starting temperature, and then to 300 K in a few ps. VASP, in r²SCAN at one k-point, without spin, then relaxed each glass's atoms and volume at 0 K. So fast a quench leaves more disorder than a real glass has, and the composition may really crystallise or unmix.", "cell": "Number 3 of 6. One cell's values scatter about the glass's.", "atoms_in_the_cell": {"B": 40, "Mo": 34, "Ti": 10, "W": 16}, "structure": {"method": "A learned potential's quench, relaxed in r²SCAN by VASP.", "cubic_cell_side_angstrom": 10.628, "positions_angstrom": {"B": [[8.95, 10.46, 7.03], [8.89, 4.91, 4.69], [9.44, 10.28, 3.46], [4.92, 6.76, 5.13], [5.51, 3.41, 5.2], [5.34, 9.63, 2.94], [2.21, 8.2, 3.03], [2.49, 4.28, 8.73], [6.85, 8.47, 9.2], [5.12, 2.97, 8.89], [10.52, 6.19, 7.71], [4.34, 0.03, 7.41], [8.15, 0.61, 4.25], [3.71, 5.27, 9.43], [4.21, 7.13, 6.77], [6.81, 2.45, 9.02], [9.64, 0.64, 9.67], [7.42, 1.94, 1.44], [9.02, 8.73, 2.8], [2.49, 8.74, 7.45], [2.87, 4.24, 1.77], [7.74, 0.68, 5.99], [2.13, 5.11, 5.09], [0.37, 10.24, 9.41], [4.67, 6.25, 8.19], [4.63, 3.8, 1.72], [9.84, 7.79, 10.35], [3.72, 6.98, 9.74], [10.52, 5.34, 2.08], [0.13, 6.58, 9.45], [1.22, 2.07, 5.81], [9.12, 7.2, 6.9], [5.9, 7.45, 1.47], [1.65, 2.85, 9.02], [8.38, 6.61, 5.43], [3.33, 0.83, 0.32], [8.21, 4.02, 9.15], [4.2, 0.62, 5.82], [2.6, 7.57, 1.35], [10.11, 2.78, 6.34]], "Mo": [[2.59, 10.57, 8.99], [0.68, 3.5, 1.53], [4.88, 9.05, 5.73], [3.32, 2.42, 4.96], [0.12, 6.45, 5.49], [1.07, 1.09, 3.47], [5.19, 0.89, 1.61], [6.74, 10.08, 7.55], [0.4, 1.35, 7.99], [4.59, 8.58, 8.49], [4.29, 7.61, 3.04], [7.41, 0.28, 10.34], [9.02, 2.5, 10.62], [9.99, 10.03, 0.98], [4.16, 5.86, 1.01], [9.36, 1.74, 2.7], [8.55, 6.58, 8.91], [10.52, 4.32, 9.18], [1.66, 5.63, 0.23], [0.29, 8.86, 7.04], [4.11, 4.78, 3.75], [2.17, 6.5, 8.0], [4.13, 4.88, 6.43], [6.71, 5.27, 4.81], [10.04, 0.75, 5.43], [8.0, 2.78, 5.09], [3.45, 3.14, 10.41], [8.98, 9.28, 8.87], [0.31, 7.62, 1.6], [5.97, 0.55, 4.52], [6.47, 4.52, 7.93], [9.19, 6.58, 3.3], [5.05, 0.85, 9.43], [8.95, 4.74, 6.88]], "Ti": [[1.67, 8.38, 9.85], [6.48, 5.53, 2.15], [4.63, 8.97, 0.48], [8.98, 5.51, 0.43], [1.03, 1.43, 0.18], [1.25, 4.1, 6.91], [1.85, 5.93, 3.02], [6.79, 7.9, 3.69], [3.19, 2.1, 7.55], [8.57, 8.97, 5.38]], "W": [[0.17, 3.76, 4.43], [2.09, 10.53, 6.1], [6.37, 3.6, 0.21], [6.58, 7.08, 6.88], [7.91, 8.06, 0.81], [2.58, 7.57, 5.29], [3.04, 2.11, 2.34], [6.06, 6.48, 9.95], [8.51, 1.97, 7.76], [7.43, 10.32, 2.32], [3.32, 10.19, 3.81], [6.08, 2.85, 3.07], [8.51, 4.0, 2.55], [0.47, 8.94, 4.04], [5.79, 2.01, 6.92], [2.24, 9.86, 1.5]]}}, "density": {"method": "The volume that VASP's r²SCAN gave after the learned potential's quench.", "known_error": "Against 31 measured amorphous metals it was 3% high on average, and its root-mean-square error in a change was 9%.", "g_per_cm3": 9.84}, "resistivity": {"method": "Calculated by the Kubo–Greenwood formula, in r²SCAN without spin, by our plane-wave PAW DFT code, at 500 eV on a shifted 3×3×3 mesh. The formula's delta function is broadened to a half-width of 0.1 eV at 1/e of its height. The conductivity is averaged over the axes. The structure is VASP's relaxed one, with no thermal motion, so the temperature enters only by the Fermi function. Spin–orbit coupling, localisation beyond the cell, and a real sample's impurities, voids and surfaces are left out.", "known_error": "It narrowly missed our bar on 93 measured amorphous metals with under 40% of Mn, Fe and Co. It was about 10% low on average, and the root-mean-square error of the logarithm was 26% (32% among films), against 53% for one constant. By a split made afterwards, the 71 that are based on transition metals give 21% against 28%, with 83% of clearly different pairs in the right order, where our bar is 85%. All ten that measure over 300 µΩ cm came out at 0.4 to 0.7 of that. Only one of the 93 held nitrogen, and none was a boride or phosphide of an early transition metal.", "cautions": ["Some of these results are doubtful; see the notes after them."], "at_300_k_microohm_cm": 204.0, "at_other_broadenings_microohm_cm": {"0.05 eV": 212.0, "0.2 eV": 185.0, "0.4 eV": 162.0}, "notes_on_the_results": {"cautions": ["In this cell, the program found no broadening at which the conductivity is level at 300 K.", "The ten checked alloys that were calculated at over 200 µΩ cm came out at 0.5 to 1.4 of their measured values, and mostly too low."]}}, "density_of_states": {"method": "Our sums over the same levels, in r²SCAN without spin, by our plane-wave PAW DFT code, each broadened by exp(−x²/s²) with s = 0.15 eV, and counting both spins.", "known_error": "It wasn't checked against measurements. A measured Sommerfeld coefficient is larger than the bare one, by the electrons' coupling to vibrations and spins.", "at_the_fermi_level_per_ev_and_atom": 0.41}, "run_times": ["r²SCAN ground state and Kubo–Greenwood sums in our DFT code (100 atoms): 125 s on 16 vCPUs (AMD EPYC)."]}